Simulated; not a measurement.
{"formula": "ZnVF6", "space_group": "C2/m", "property": "a calculation that gave no result", "of": {"calculation": "magnetocrystalline anisotropy", "settings": {"functional": "r2SCAN", "self-consistent": false}}, "method": {"name": "magnetocrystalline anisotropy, for the crystal as relaxed in r²SCAN+U (U = 1 eV on V)", "program": "dft"}, "notes": ["The remaining notes are on the crystal's structure and ground state.", "In our tests on five chlorides and bromides, the gap in r²SCAN with a U was up to 1.5 eV too narrow. We have tested no fluoride, whose gap may be several eV too narrow.", "r²SCAN+U can choose the wrong magnetic order, or give one to a crystal that really has none.", "A U can give moments to a compound with one d electron that really has none, as it does the metal SrVO₃, and VO₂, whose ions really pair."], "caution": "The crystal's structure or ground state is in some doubt; see the notes after the results.", "structure": {"cell": {"a": 8.975, "b": 5.497, "c": 5.164, "beta": 124.89}, "sites": [["Zn", "2a", 0, 0, 0], ["V", "2d", 0, 0.5, 0.5], ["F", "4i", 0.2592, 0, 0.1456], ["F", "8j", 0.0549, 0.2604, 0.3198]], "relaxed_in": "r²SCAN+U (U = 1 eV on V)", "starting_structure": "a calculated one from the Alexandria database"}, "ground_state": {"method": "r²SCAN+U", "program": "dft", "energy_above_hull_meV_per_atom": 5, "magnetic_order": "ferromagnetic", "kind_of_order_is_decided_in_this_method": false}, "notes_on_the_results": {"notes": ["The anisotropy is not settled, since second variation couldn't be solved, and self-consistent runs alone aren't made for an order of so low a symmetry. The finest k-mesh has 150 points, with a smearing of 0.05 eV.", "The remaining notes are on the crystal's structure and ground state.", "The crystal lies 5 meV per atom above another structure of this formula, one from the Materials Project in space group P-1.", "The magnetic order is undecided, since the lowest states are too close to rank with confidence."]}, "run_times": {"this_calculation": ["r²SCAN single point with force-theorem magnetic anisotropy, stopped by an error (8 atoms, 105 k-points, spin-polarised): 12 s on 16 vCPUs (AMD EPYC).", "r²SCAN single point, 2 runs (8 atoms, spin-polarised): 21 s (150 k-points) and 24 s (105 k-points) on 4 vCPUs.", "pymatgen, Ewald sums of magnetic dipoles: 1 s on 4 vCPUs (AMD EPYC).", "Together these used 6.3 vCPU-minutes."]}}